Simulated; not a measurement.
{"formula": "SrGaTaO5", "space_group": "C2/c", "property": "point defect", "of": {"defect": "Ta on Ga's site"}, "method": {"name": "DD-RSH-CAM supercell at one k-point, with the atoms held where r²SCAN left them after a search in PBEsol, and corrected for its size", "program": "VASP 6.6.1, with our DFT code for the band gap and the permittivities, and pydefect 0.10.1 for the correction"}, "notes": ["Charges from +2 to 0 were calculated, in a supercell of 80 atoms whose images lie 10.5 Å apart. There, at one mean-value k-point, away from Γ, VASP relaxed twelve defect structures with PBEsol, and then, with r²SCAN, the best at each charge that the defect held. A relaxation stops, often at its first step in the second functional, once it is predicted to gain under 4 meV more in the first or 8 meV in the second, and that gain is counted. One that runs out of steps may have up to 50 meV left. The size correction (after Kumagai and Oba) uses a static permittivity of 13 to 38 by axis.", "Each charge's spin was chosen at a k-point that splits degenerate levels, and in PBEsol unless another came close there, so a higher one may be the true one. Only the nearest neighbours are listed, so longer bonds may be left out.", "The remaining notes are on the crystal's structure and ground state.", "In a wide-gap oxide of Ti, V, Nb, Ta, Mo or W, the gap in r²SCAN is typically 0 to 15% below the measured edge of absorption, by our tests."], "caution": "Some of these results are doubtful; see the notes after them.", "values": {"host_band_gap_eV": 6.81, "stable_charges": [2, 0], "further_charges_may_be_stable": true, "transition_levels": [{"charges": "+2/0", "above_valence_band_eV": 5.71, "below_conduction_band_eV": 1.1}]}, "structure": {"cell": {"a": 6.912, "b": 9.239, "c": 7.482, "beta": 113.98}, "sites": [["Sr", "4e", 0, 0.3301, 0.25], ["Ga", "4e", 0, 0.6864, 0.25], ["Ta", "4a", 0, 0, 0], ["O", "4e", 0, 0.062, 0.25], ["O", "8f", 0.0961, 0.2008, 0.5999], ["O", "8f", 0.2003, 0.4402, 0.9129]], "relaxed_in": "r²SCAN", "starting_structure": "a calculated one from the Alexandria database"}, "ground_state": {"method": "r²SCAN", "program": "our DFT code", "energy_above_hull_meV_per_atom": 0, "magnetic_order": "none"}, "notes_on_the_results": {"notes": ["VASP then ran DD-RSH-CAM on four of the defect's structures and on the perfect cell, with the atoms held. Those are the states that were stable in r²SCAN or might become so, with any other spin that lay lowest in PBEsol but that neither of the two could hold, and the hybrid hasn't tested any other charge. The valence-band top is the perfect cell's highest level, moved by r²SCAN's step from its k-point to the true top, and the gap of 6.8 eV is DD-RSH-CAM's by our DFT code. These values leave out spin–orbit coupling, which narrows the ground state's gap by 0.05 eV. DD-RSH-CAM's share of exact exchange falls from 100% at short range to 26% at long range, which is the inverse of the crystal's electronic permittivity, and is half way between at 0.3 Å. Where a band edge is made of d levels whose shell isn't full, DD-RSH-CAM's gap can be far too wide: by 1 to 3 eV in the monoxides from MnO to NiO (Liu et al., 2020, J. Phys.: Condens. Matter 32, 015502). In our tests it is 0.7 eV too wide in TiO₂, whose shell is empty, and in LiCoO₂, whose cobalt has no moment, it is 6.5 eV where HSE06 gives 4.2.", "As the Fermi level rises through the gap, the defect's charge goes from +2 to 0. (+2/0) lies 5.71 eV above the valence-band top and 1.10 eV below the conduction-band bottom. It takes more than one electron at once, but there the charge +1 lies 0.04 eV higher, so near that a negative U isn't shown. No negative state was found to be stable in the gap.", "Counting from the valence-band top, the study from r²SCAN's energies, in HSE06's gap of 5.2 eV, has (+2/+1) at 4.39 eV; (+1/0) unsettled at 4.70 eV. That puts (+2/+1) 0.83 eV below HSE06's conduction-band bottom. That study's energy at a charge of +1 isn't plain r²SCAN's, whose self-interaction tends to spread a carrier. The trapped electron's energy is taken from its orbital, as calculated in the same structure without that carrier.", "At a charge of +2, it has 4 O at 1.84 to 1.87 Å, where Ga had 4 O at 1.84 Å. At a charge of 0, it has 4 O at 1.88 to 1.93 Å, where Ga had 4 O at 1.84 Å.", "At a charge of +2, DD-RSH-CAM leaves a force of 0.9 eV/Å, net of any in the perfect cell, on an atom, so that state might gain up to some tenths of an eV by relaxing. With self-interaction taken out, the study in r²SCAN traps an electron 0.83 eV from the conduction-band bottom, at a charge of +1. Methods can differ by half an eV or more on such a carrier, even on one structure.", "Where Ta has a partly filled d or f shell, its levels are less sure, since its structures and spins come from semilocal functionals, and a hybrid too can misplace such a shell. No run was made at a negative charge, since the search stops where PBEsol shows no level of the defect's own for more electrons, so such a state isn't ruled out."], "on_the_method": {"known_error": "This sort of defect wasn't checked systematically, but donors' levels deeper than 0.1 eV were 0.4 eV from measured ones on average, and anion vacancies' 0.2 eV."}}, "run_times": {"this_property": ["Our DFT code, r²SCAN DFPT permittivity and Born charges with their ground state (16 atoms, 45 k-points, further k-points of its own for the field's response): 22 s on 16 vCPUs (AMD EPYC).", "Our DFT code, RPA@r²SCAN dielectric matrix at one q-point with its ground state (16 atoms, 3 k-points, 911 empty bands, 150 eV screening cutoff): 25 s on 16 vCPUs (Intel Xeon).", "Our DFT code, DD-RSH-CAM single point (16 atoms, 24 k-points): 45 s on 16 vCPUs (Intel Xeon).", "Our DFT code, DD-RSH-CAM's screened stand-in single point with band energies (16 atoms, 24 k-points, bands at 1 k-point): 60 s on 16 vCPUs (Intel Xeon).", "Our DFT code, r²SCAN single point (16 atoms, 45 k-points): 3 s on 4 vCPUs (AMD EPYC 9R05).", "Our DFT code, HSE06 single point with band energies (16 atoms, 24 k-points, bands at 1 k-point): 41 s on 16 vCPUs (AMD EPYC).", "Our DFT code, r²SCAN single point with band energies (16 atoms, 100 k-points, bands at 4 k-points): 12 s on 4 vCPUs (Intel Xeon 6975P-C).", "Our DFT code, r²SCAN DFPT Γ-point phonons, permittivity and Born charges with their ground state (16 atoms, 45 k-points, further k-points of its own for the field's response): 27 s on 16 vCPUs (AMD EPYC).", "pydefect, finite-size charge corrections, 18 runs: 2 to 4 s each on 4 vCPUs, summing to 49 s.", "Its runs, timed or not, include those on the perfect crystal, and the semilocal search for the defect's structures."]}}